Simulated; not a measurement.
{"formula": "Cs2AgHgCl6", "space_group": "I4/mmm", "property": "Bader charges", "method": {"name": "r²SCAN+rVV10, with Bader's analysis of the density", "program": "our DFT code", "known_error": "In our tests on over 100 crystals, our DFT code's and VASP's mean charges of an element differed by 0.01 e in the median, and by about 0.3 e at most, in perchlorates, where our DFT code's match a calculation with all the electrons."}, "notes": ["A Bader charge is not an oxidation state: in a salt it's usually smaller, and in an alloy it also counts how the atoms share the space.", "Our own script averages the atoms' charges, and gives any maximum of the density on a bond between two like atoms of a non-metal or metalloid to those atoms.", "The values leave out spin–orbit coupling.", "The remaining notes are on the crystal's structure and ground state.", "r²SCAN+rVV10 can choose the wrong magnetic order, or give one to a crystal that really has none."], "caution": "The crystal's structure or ground state is in some doubt; see the notes after the results.", "structure": {"cell": {"a": 7.427, "c": 10.515}, "sites": [["Cs", "4d", 0, 0.5, 0.25], ["Ag", "2a", 0, 0, 0], ["Hg", "2b", 0, 0, 0.5], ["Cl", "4e", 0, 0, 0.2709], ["Cl", "8h", 0.2344, 0.2344, 0]], "relaxed_in": "r²SCAN+rVV10", "starting_structure": "a calculated one, made by putting other elements into a structure from the Materials Project or the Crystallography Open Database and relaxing it with the learned potential PET-OMat"}, "values": {"mean_charges_e": {"Cs": 0.88, "Ag": 0.82, "Hg": 0.92, "Cl": -0.59}, "mean_basin_volumes_Å3": {"Cs": 37.6, "Ag": 16.4, "Hg": 19.5, "Cl": 29.8}}, "ground_state": {"method": "r²SCAN+rVV10", "program": "our DFT code", "energy_above_hull_meV_per_atom": 9, "magnetic_order": "antiferromagnetic"}, "notes_on_the_results": {"notes": ["The remaining notes are on the crystal's structure and ground state.", "In r²SCAN+rVV10, a gap as narrow as this crystal's is often half the real one, or less."]}, "run_times": {"this_property": ["Our DFT code, r²SCAN+rVV10 single point with Bader charges (20 atoms, 256 k-points, spin-polarised): 94 s on 16 vCPUs (Intel Xeon)."]}}